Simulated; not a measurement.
{"formula": "Ti8PdZn3", "space_group": "P4/mmm", "property": "surface energy and work function", "of": {"face": "(1 0 0)", "termination": "half a plane of Ti4Zn2, with Ti4PdZn at 1.52 Å beneath it as cut"}, "method": {"name": "r²SCAN on a slab", "program": "dft", "known_error": "In our r²SCAN tests, work functions were 0.2 eV too low on average and up to 0.7 (37 faces of 16 crystals), and five elements' mean surface energies within 21% of measurement; compounds' are untested."}, "notes": ["The surface stress is rough: in our test on one face of a metal, it went from 0.8 to 1.9 N/m with the mesh and the thickness.", "The cut leaves half of one plane on each side, and a face that ends in a whole plane can have very different values.", "The cut breaks 28.5 Ti–Ti (2.79 to 3.42 Å), 19.0 Ti–Zn (2.74 to 2.75 Å), 6.3 Ti–Pd (2.74 Å), 4.7 Zn–Zn (3.04 Å) and 1.6 Pd–Pd (3.04 Å) bonds per nm², for the two new faces together.", "The slab is bare and stoichiometric. A learned potential (PET-OMat) chose its cut and starting positions, from which r²SCAN relaxed it. A reconstruction may have been missed, and no other thickness was tried."], "structure": {"cell": {"a": 3.044, "c": 20.775}, "sites": [["Ti", "2g", 0, 0, 0.1672], ["Ti", "2g", 0, 0, 0.3308], ["Ti", "2h", 0.5, 0.5, 0.0816], ["Ti", "2h", 0.5, 0.5, 0.4177], ["Pd", "1a", 0, 0, 0], ["Zn", "1b", 0, 0, 0.5], ["Zn", "2h", 0.5, 0.5, 0.2487]], "relaxed_in": "r²SCAN", "starting_structure": "a guess, made by putting other elements into another crystal's structure, and relaxing or resizing it with learned potentials", "slab": {"atoms": 48, "thickness_A": 12.2, "surface_cell": {"a": 3.04, "b": 20.78, "gamma": 90.0}}}, "values": {"surface_energy_J_per_m2": 2.19, "work_function_eV": 3.32, "tensile_surface_stress_averaged_over_directions_N_per_m": 3.2, "outer_atoms_move_out_from_slab_middle_A": {"Ti": -0.2, "Zn": 0.01}}, "ground_state": {"method": "r²SCAN", "program": "dft", "energy_above_hull_meV_per_atom": 0, "magnetic_order": "none"}, "notes_on_the_results": {"notes": ["Another cut of this face gives 2.17 J/m², as the mean of its two sides."]}, "run_times": {"this_property": ["The learned potential PET-OMat, first guess at the structure, which DFT may not use (12 atoms): 9 s on 4 vCPUs (AMD EPYC).", "The learned potential PET-OMat, screening and relaxations of candidate slabs, 3 runs (at most 112 atoms): from 28 s (1 face) to 4.2 min (15 faces) on 16 vCPUs, summing to 5.8 min.", "r²SCAN relaxation in a fixed cell, 5 runs (cell with vacuum): from 23 s (12 atoms, 144 k-points, 4 steps) to 3.0 min (60 atoms, 24 k-points, 4 steps) on 16 vCPUs (Intel Xeon), summing to 8.6 min.", "r²SCAN single point, 2 runs (12 atoms, 324 k-points, cell with vacuum): 85 s to 1.9 min each on 4 vCPUs (Intel Xeon).", "r²SCAN single point, 6 runs: from 28 s (12 atoms, 1,296 k-points) to 3.0 min (60 atoms, 36 k-points, cell with vacuum) on 16 vCPUs (Intel Xeon), summing to 9.3 min.", "Together these used 6.5 vCPU-hours.", "These runs were for 5 cuts of its faces together."]}}